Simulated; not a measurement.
{"formula": "CsAlMo2O8", "space_group": "P-3m1", "property": "phonon spectrum", "method": {"name": "harmonic phonons by finite displacements in r²SCAN", "program": "Our DFT code for the forces and phonopy 4.13 for the interpolation, with our own scripts for the force constants and sums", "known_error": "In our tests of r²SCAN, 11 of 136 crystals with a measured structure had an imaginary mode, and in 7 crystals whose lowest mode was at 20i to 73i cm⁻¹, VASP's lay within 9 cm⁻¹ of it."}, "notes": ["The force constants are from frozen waves at 4 distinct wavevectors, on a superlattice that is at least 11 Å across.", "The LO–TO splitting is from Born charges and ε∞ found by perturbation theory in our DFT code with r²SCAN.", "The zone's boundary is listed only where a wave doubles the cell.", "The dispersion's lines are in the reciprocal axes of the conventional cell, and run from Γ up to the wave that doubles the primitive cell. A point with * is interpolated, which is least sure for the lowest branches, and can make a real mode imaginary. At ζ = 0 the longitudinal modes have their shift for that direction.", "A negative frequency is an imaginary one.", "The remaining notes are on the crystal's structure and ground state.", "In a wide-gap oxide of Ti, V, Nb, Ta, Mo or W, the gap in r²SCAN is typically 0 to 15% below the measured edge of absorption, by our tests."], "caution": "Some of these results are doubtful; see the notes after them.", "values": {"has_imaginary_modes": true, "most_imaginary_frequency_cm-1": -37, "most_imaginary_at": "Γ", "highest_frequency_cm-1": 1026, "optical_frequencies_at_gamma_cm-1": [-37, 38, 38, 64, 64, 79, 160, 160, 167, 177, 177, 177, 298, 302, 302, 350, 350, 354, 354, 373, 373, 393, 428, 428, 481, 815, 815, 877, 877, 901, 960, 995, 1015], "frequencies_at_zone_boundary_cm-1": {"A": [-37, 28, 28, 40, 40, 41, 54, 54, 75, 147, 147, 172, 177, 191, 191, 297, 303, 303, 344, 344, 357, 357, 373, 373, 392, 429, 429, 531, 815, 815, 877, 877, 960, 964, 1007, 1015], "L": [9, 57, 60, 65, 69, 80, 120, 135, 147, 162, 173, 180, 202, 228, 252, 268, 276, 301, 302, 315, 345, 356, 361, 383, 399, 432, 443, 465, 819, 876, 900, 906, 912, 971, 990, 1022], "M": [12, 48, 54, 60, 70, 87, 123, 134, 136, 167, 179, 179, 208, 231, 252, 267, 277, 298, 303, 312, 347, 354, 357, 385, 406, 433, 439, 470, 819, 876, 896, 899, 920, 972, 991, 1026]}, "dispersion_cm-1": {"(ζ, 0, 0)": {"ζ = 0": [-37, 0, 0, 0, 38, 38, 64, 69, 79, 160, 160, 167, 177, 177, 178, 298, 302, 303, 350, 350, 354, 373, 373, 393, 395, 428, 477, 481, 815, 815, 877, 901, 960, 982, 995, 1015], "ζ = 1/4*": [14, 36, 41, 58, 73, 75, 104, 110, 111, 147, 151, 167, 187, 201, 211, 289, 291, 301, 336, 338, 349, 363, 370, 384, 400, 431, 457, 475, 817, 850, 876, 904, 938, 982, 990, 1022], "ζ = 1/2": [12, 48, 54, 60, 70, 87, 123, 134, 136, 167, 179, 179, 208, 231, 252, 267, 277, 298, 303, 312, 347, 354, 357, 385, 406, 433, 439, 470, 819, 876, 896, 899, 920, 972, 991, 1026]}, "(ζ, ζ, 0)": {"ζ = 0": [-37, 0, 0, 0, 38, 38, 64, 69, 79, 160, 160, 167, 177, 177, 178, 298, 302, 303, 350, 350, 354, 373, 373, 393, 395, 428, 477, 481, 815, 815, 877, 901, 960, 982, 995, 1015], "ζ = 1/3*": [53, 57, 57, 65, 125, 125, 129, 129, 140, 153, 153, 171, 219, 233, 233, 273, 284, 284, 307, 322, 357, 357, 364, 364, 406, 437, 445, 445, 852, 852, 897, 909, 909, 979, 979, 1025], "ζ = 1/2": [12, 48, 54, 60, 70, 87, 123, 134, 136, 167, 179, 179, 208, 231, 252, 267, 277, 298, 303, 312, 347, 354, 357, 385, 406, 433, 439, 470, 819, 876, 896, 899, 920, 972, 991, 1026]}, "(0, 0, ζ)": {"ζ = 0": [-37, 0, 0, 0, 38, 38, 64, 64, 91, 160, 160, 167, 177, 177, 177, 298, 302, 302, 350, 350, 354, 354, 373, 373, 393, 428, 428, 530, 815, 815, 877, 877, 960, 964, 1007, 1015], "ζ = 1/4*": [-37, 25, 25, 26, 33, 33, 61, 61, 84, 152, 152, 170, 177, 186, 186, 297, 302, 302, 347, 347, 356, 356, 373, 373, 392, 428, 428, 530, 815, 815, 877, 877, 960, 964, 1007, 1015], "ζ = 1/2": [-37, 28, 28, 40, 40, 41, 54, 54, 75, 147, 147, 172, 177, 191, 191, 297, 303, 303, 344, 344, 357, 357, 373, 373, 392, 429, 429, 531, 815, 815, 877, 877, 960, 964, 1007, 1015]}}, "density_of_states": {"bin_width_cm-1": 100, "percent_of_modes": [17, 19, 12, 20, 9, 0, 0, 0, 9, 10, 3], "percent_imaginary": 0.1}, "mean_frequency_cm-1": null, "zero_point_energy_meV_per_atom": null, "vibrational_entropy_J_per_K_mol_atoms": null, "isochoric_heat_capacity_J_per_K_mol_atoms": null}, "structure": {"cell": {"a": 5.579, "c": 8.07}, "sites": [["Cs", "1a", 0, 0, 0], ["Al", "1b", 0, 0, 0.5], ["Mo", "2d", "1/3", "2/3", 0.2957], ["O", "2d", "1/3", "2/3", 0.0821], ["O", "6i", 0.1584, 0.8416, 0.3629]], "relaxed_in": "r²SCAN", "starting_structure": "a measured one from the Crystallography Open Database"}, "ground_state": {"method": "r²SCAN", "program": "our DFT code", "energy_above_hull_meV_per_atom": 0, "magnetic_order": "none"}, "notes_on_the_results": {"notes": ["There are imaginary modes at 2 of the 4 wavevectors that were calculated. The lowest calculated mode is 37i cm⁻¹ at Γ. It has 100% of its kinetic energy on O, and moves the atoms mostly perpendicular to c. O moves furthest. So the crystal would distort at 0 K, unless zero-point motion prevents it. Heat can make such a structure stable, which harmonic phonons can't show.", "The optical frequencies at Γ are without the shift of the longitudinal modes, which takes none above the highest.", "The sums over the modes don't count as values, since they need every mode to be real. With every imaginary mode, which is 0.1% of all, taken as a real one of the same size, the sums over the zone give a mean frequency of 387 cm⁻¹, a zero-point energy of 72.0 meV per atom, and at 298 K an entropy of 23.3 and a heat capacity of 18.4 J/(K·mol of atoms). The lowest gap in the spectrum runs from 253 to 265 cm⁻¹."]}, "run_times": {"this_property": ["Our DFT code, r²SCAN single point, 13 runs (12 atoms, 4×4×4 k-mesh): 7 to 28 s each on 4 vCPUs (AMD EPYC), summing to 3.9 min.", "Our DFT code, r²SCAN single point, 29 runs (24 atoms, 32 k-points): 10 to 18 s each on 16 vCPUs (AMD EPYC), summing to 6.6 min.", "Our DFT code, r²SCAN DFPT permittivity and Born charges with their ground state (12 atoms, 48 k-points, further k-points of its own for the field's response): 11 s on 16 vCPUs (AMD EPYC).", "phonopy, phonon spectrum and thermal properties from given force constants (12 atoms): 7 s on 4 vCPUs (Intel Xeon).", "phonopy, phonon density of states from given force constants (12 atoms): 4 s on 4 vCPUs (Intel Xeon).", "phonopy, phonon dispersion from given force constants (12 atoms): 1 s on 4 vCPUs (Intel Xeon).", "Together these used 2.1 vCPU-hours."]}}